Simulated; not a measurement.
{"formula": "Y4Rh2Au", "space_group": "R-3m", "property": "relaxed structure and formation energy", "method": {"name": "r²SCAN", "program": "dft", "known_error": "On alloys and other crystals with few anions or none in our tests, it missed measured formation enthalpies by 0.05 eV per atom and volumes by 1.5% on average. Its competing phases and elements may have used any of our builds. Put on one zero, their energies agreed within 0.13 meV per atom in nine of ten, but about one magnetic run in fifty ended in another state."}, "notes": ["A learned potential took the relaxation's first steps, and DFT finished it. No distortion of lower symmetry was looked for, except any that an order of spins or orbitals brings, so the crystal may be unstable against one.", "The values with spin–orbit coupling rest on a further run, with no atom moved. All the others leave it out.", "The hull is built from a list of measured and predicted phases of these elements, in the same method. Most of those were relaxed by a learned potential and then loosely by DFT, which in a few left the potential's cell as it was.", "In our tests the cohesive energies of 22 transition metals missed by 0.4 eV per atom on average, and a compound carries its elements' errors in proportion.", "The states at the Fermi level are averaged over about 0.1 eV.", "A label such as Y1 counts that element's sites, in the structure's order.", "The formation energy is relative to hcp Y (ferromagnetic in r²SCAN, unlike the real metal; the moments lower that metal by about 40 meV per Y atom), fcc Rh and fcc Au.", "Our list of phases has no other structure of this formula, so none was compared."], "values": {"formation_energy_eV_per_atom": -0.756, "energy_above_hull_meV_per_atom": 64, "cohesive_energy_eV_per_atom": 5.15, "band_gap_eV": 0.0, "states_at_fermi_level_per_eV_per_atom": 0.57, "unenhanced_sommerfeld_coefficient_mJ_per_K2_per_mol_of_atoms": 1.34, "density_g_per_cm3": 7.69, "volume_Å3_per_atom": 23.4, "magnetic_order": "none", "formation_energy_with_spin_orbit_eV_per_atom": -0.765, "band_gap_with_spin_orbit_eV": 0.0, "states_at_fermi_level_with_spin_orbit_per_eV_per_atom": 0.54, "dimensions_of_bonding": 3, "is_polar": false, "nearest_neighbours_Å": {"Y–Rh": 2.92, "Y–Au": 3.02}, "neighbours": {"Y1": "4 Rh (1 at 2.92 and 3 at 3.01 Å), 1 Au at 3.05 Å and 6 Y (3 at 3.37 and 3 at 3.44 Å)", "Y2": "4 Rh (3 at 2.96 and 1 at 3.06 Å), 3 Au at 3.02 Å and 6 Y (3 at 3.44 and 3 at 3.55 Å)", "Rh": "8 Y at 2.92 to 3.06 Å and 3 Au at 3.44 Å", "Au": "8 Y (6 at 3.02 and 2 at 3.05 Å) and 6 Rh at 3.44 Å"}, "lowest_mixture_of_other_formulas": [{"formula": "Y5Rh3", "space_group": "P4/ncc", "share_of_atoms": 0.571, "formation_energy_eV_per_atom": -0.737, "structure_is_by_analogy": true}, {"formula": "YAu", "space_group": "Cmcm", "share_of_atoms": 0.286, "formation_energy_eV_per_atom": -0.957, "structure_is_from": "the Materials Project"}, {"formula": "YRh", "space_group": "Pm-3m", "share_of_atoms": 0.143, "formation_energy_eV_per_atom": -0.874, "structure_is_from": "the Materials Project"}], "energy_above_that_mixture_meV_per_atom": 64}, "structure": {"cell": {"a": 4.878, "c": 23.845}, "sites": [["Y", "6c", 0, 0, 0.1278], ["Y", "6c", 0, 0, 0.3786], ["Rh", "6c", 0, 0, 0.2504], ["Au", "3a", 0, 0, 0]], "relaxed_in": "r²SCAN", "before_relaxation": {"source": "a calculated one from the Alexandria database", "space_group": "R-3m", "cell": {"a": 4.914, "c": 23.899}, "sites": [["Y", "6c", 0, 0, 0.1279], ["Y", "6c", 0, 0, 0.3789], ["Rh", "6c", 0, 0, 0.2504], ["Au", "3a", 0, 0, 0]]}}, "notes_on_the_results": {"notes": ["No lower state came from starting with parallel spins."]}, "run_times": {"relaxation_and_ground_state": ["The learned potential PET-MAD, first guess at the structure, which DFT may not use (7 atoms): 14 s on 4 vCPUs (AMD EPYC).", "r²SCAN single point, 5 runs (7 atoms): from 7 s (64 k-points, spin-polarised) to 14 s (196 k-points, spin-polarised, light settings) on 4 vCPUs (AMD EPYC), summing to 51 s.", "r²SCAN relaxation (7 atoms, 256 k-points, 5 steps): 15 s on 4 vCPUs (AMD EPYC).", "r²SCAN single point with band energies (7 atoms, 256 k-points, bands at 154 k-points): 18 s on 4 vCPUs (AMD EPYC).", "r²SCAN single point with density of states (7 atoms, 108 k-points, 864-point k-mesh for the density of states): 14 s on 4 vCPUs (AMD EPYC).", "r²SCAN+SOC single point with density of states (7 atoms, 108 k-points, 864-point k-mesh for the density of states): 18 s on 16 vCPUs (AMD EPYC).", "Together these used 12 vCPU-minutes."]}}